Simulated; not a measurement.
{"formula": "LaTa3O9", "space_group": "C2/m", "property": "surface energy and band edges", "of": {"face": "(1 1 -1)", "termination": "O (out of 3 O), with O at 0.08 Å, Ta (out of TaO) at 0.75 Å, O (out of TaO) at 0.90 Å, 2 O (out of 3 O) at 1.70 Å and LaTa2O2 at 2.42 Å beneath it as cut"}, "method": {"name": "r²SCAN on a slab", "program": "dft"}, "notes": ["The cut isn't flat, but goes round some atoms.", "The cut breaks 10.5 Ta–O (1.93 to 2.02 Å) and 5.3 La–O (2.66 to 2.77 Å) bonds per nm², for the two new faces together.", "The slab is bare and stoichiometric. A learned potential (PET-OMat) chose its cut and starting positions, from which r²SCAN relaxed it.", "The values leave out spin–orbit coupling.", "The remaining notes are on the crystal's structure and ground state.", "The gap in r²SCAN is typically 20 to 30% too narrow, by our tests."], "caution": "Some of these results are doubtful; see the notes after them.", "values": {"surface_energy_J_per_m2": null, "ionisation_energy_eV": null, "electron_affinity_eV": null}, "structure": {"cell": {"a": 16.651, "b": 5.541, "c": 9.689, "beta": 125.02}, "sites": [["La", "4i", 0.1681, 0, 0.0008], ["Ta", "4i", 0.0846, 0, 0.2518], ["Ta", "4i", 0.2473, 0, 0.734], ["Ta", "4i", 0.424, 0, 0.26], ["O", "2a", 0, 0, 0], ["O", "2d", 0, 0.5, 0.5], ["O", "4i", 0.1656, 0, 0.4963], ["O", "4i", 0.3248, 0, 0.0004], ["O", "8j", 0.0091, 0.2406, 0.7673], ["O", "8j", 0.165, 0.2412, 0.233], ["O", "8j", 0.1734, 0.2495, 0.7703]], "relaxed_in": "r²SCAN", "starting_structure": "a calculated one from the Materials Project", "slab": {"atoms": 78, "thickness_A": 14.4, "surface_cell": {"a": 8.77, "b": 8.85, "gamma": 101.4}}}, "ground_state": {"method": "r²SCAN", "program": "dft", "energy_above_hull_meV_per_atom": 16, "magnetic_order": "none"}, "notes_on_the_results": {"notes": ["More than 3.5 Å below the face, neighbouring atoms move 0.5 Å against each other as the slab relaxes, so it may no longer be a piece of this crystal. So its figures are unreliable, and none is given as a value.", "The remaining notes are on the crystal's structure and ground state.", "The crystal lies 16 meV per atom above another structure of this formula, one built by analogy with a form of PrTa₃O₉, in space group P2_1/m.", "Another structure of this formula, a measured one (COD 1540895) in space group Pnma, lies 12 meV per atom below the crystal."], "on_the_method": {"known_error": "None applies, since it gives no value."}}, "run_times": {"this_property": ["The learned potential PET-OMat, first guess at the structure, which DFT may not use (26 atoms): 17 s on 4 vCPUs (AMD EPYC).", "The learned potential PET-OMat, screening and relaxations of candidate slabs, 4 runs (at most 128 atoms): from 3.2 min (1 face) to 17 min (16 faces) on 16 vCPUs (AMD EPYC), summing to 36 min.", "r²SCAN relaxation in a fixed cell, 7 runs (cell with vacuum): from 32 s (52 atoms, 9 k-points, 8 steps) to 2.9 min (156 atoms, 4 k-points, 9 steps) on 16 vCPUs (AMD EPYC), summing to 11 min.", "r²SCAN single point, 14 runs: from 11 s (26 atoms, 4×4×4 k-mesh) to 3.1 min (156 atoms, 6 k-points, cell with vacuum) on 16 vCPUs (AMD EPYC), summing to 11 min.", "r²SCAN single point (26 atoms, 45 k-points): 28 s on 4 vCPUs (AMD EPYC).", "r²SCAN single point with band energies, 3 runs (cell with vacuum): from 2.4 min (78 atoms, 36 k-points, bands at 26 k-points) to 5.0 min (156 atoms, 6 k-points, bands at 14 k-points) on 16 vCPUs (AMD EPYC), summing to 9.8 min.", "r²SCAN single point with band energies, 2 runs (26 atoms, bands at 1 k-point): 20 s (30 k-points) and 21 s (36 k-points) on 4 vCPUs (AMD EPYC).", "HSE06 single point with band energies (26 atoms, 36 k-points, bands at 4 k-points): 34 s on 16 vCPUs (AMD EPYC).", "HSE06 single point, 2 runs (cell with vacuum): 87 s (52 atoms, 9 k-points) and 4.3 min (104 atoms, 4 k-points) on 16 vCPUs (AMD EPYC).", "Together these used 20 vCPU-hours.", "These runs were for 4 cuts of its faces together."]}}